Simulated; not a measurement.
{"material": "amorphous Y₀.₉La₀.₁O₁.₅ on GaN", "family": "amorphous insulators on GaN and silicon carbide", "design": {"channel": "GaN", "host": "Y", "guest": "La", "share": 0.1, "nitrogen": 0}, "what": "one periodic stack of amorphous Y₀.₉La₀.₁O₁.₅ and GaN(0001), with two interfaces", "formula": "Ga120La4Y36H18N120O69", "method": "Quenched from the melt with the learned potential PET-MAD, and partly relaxed in r²SCAN with the channel's inner planes held. The barriers use this stack's line-up, HSE06 edges for the channel, and dielectric-dependent PBE0 edges for the vibrating glass. The channel is two mirrored halves, whose backs are capped with hydrogen and face each other across a gap.", "check_against_measurements": {"summary": "Barriers for holes were compared with 18 photoemission values from three groups, mostly of simple oxides on GaN. A change of insulator within one group's values was 0.63 eV off, against 1.03 eV for predicting no change, but among the metal oxides alone it was hardly better than predicting no change. Barriers for electrons failed the same check (1.6 eV off, no better than no change), and oxynitrides, the interface's own dipole and the other properties are unchecked.", "properties": {"barrier for holes": {"bar": "missed, with an error in a change of 0.63 eV, where 0.5 was allowed and predicting no change gives 1.03", "least_change_taken_as_resolved": "0.65 eV"}}, "failed": {"barrier for electrons": "an error in a change of 1.63 eV, against a bar of 0.50 and 1.60 for predicting no change"}}, "known_limit": "Against 12 measured cases on GaN and SiC, ten of this method's conduction edges were within about 0.8 eV, as often high as low. MgO's was about 3 eV too low, and that of an oxide of Al and Ti 1.5 eV too high. So a change in the barrier for electrons between insulators was no better than predicting none.", "caveats": ["By our own rule, a cell is partly crystallised if its cations' strongest Bragg peak is over half a perfect crystal's. Glassy ones have 0.15 to 0.4 of it, and some lie between.", "The hybrid's gaps of these glasses can miss those of real films by about 2 eV either way. Silica's is 9.9 eV against a measured 8.9 (Afanas'ev and Stesmans, 2000), and MgO's barriers on GaN are 2.3 eV for holes and 0.1 for electrons, against a measured 1.2 and 2.8 (Supardan and colleagues, 2019)."], "quench_ps": 13.8, "partly_crystallised": false, "strongest_bragg_peak_of_the_cations": 0.361, "barriers_ev": {"electrons": 1.488, "holes": 0.921}, "r2scan_gap_at_one_k_point_ev": 2.2, "largest_force_left_ev_angstrom": 0.703, "structure_from_learned_potential": {"lattice_angstrom": [[9.567, 5.524, 0.0], [-9.567, 5.524, 0.0], [0.0, 0.0, 47.436]], "sites_fractional": [["Ga", 0.0003, 0.4943, 0.5908], ["Ga", 0.1574, 0.8248, 0.5951], ["Ga", 0.0008, 0.0054, 0.5917], ["Ga", 0.1675, 0.3338, 0.5821], ["Ga", 0.3325, 0.6682, 0.5926], ["Ga", 0.3326, 0.1688, 0.5913], ["Ga", 0.499, 0.5002, 0.593], ["Ga", 0.669, 0.8324, 0.5936], ["Ga", 0.4985, 0.9969, 0.5925], ["Ga", 0.6564, 0.3262, 0.5912], ["Ga", 0.8274, 0.6564, 0.5933], ["Ga", 0.8279, 0.1616, 0.5882], ["N", 0.1645, 0.6657, 0.5786], ["N", 0.3272, 0.9949, 0.5801], ["N", 0.1671, 0.1663, 0.5765], ["N", 0.3338, 0.5026, 0.5777], ["N", 0.5016, 0.832, 0.5789], ["N", 0.4957, 0.3345, 0.5773], ["N", 0.6658, 0.6649, 0.5789], ["N", 0.8316, 0.995, 0.5771], ["N", 0.6602, 0.163, 0.5771], ["N", 0.8307, 0.4928, 0.5785], ["N", 0.9954, 0.831, 0.5802], ["N", 0.9982, 0.3291, 0.576], ["Ga", 0.1668, 0.6675, 0.5373], ["Ga", 0.3323, 0.9984, 0.5379], ["Ga", 0.1667, 0.1642, 0.5353], ["Ga", 0.3365, 0.5032, 0.5359], ["Ga", 0.5012, 0.8338, 0.5375], ["Ga", 0.4996, 0.3339, 0.5367], ["Ga", 0.6672, 0.6671, 0.5376], ["Ga", 0.8327, 0.998, 0.5365], ["Ga", 0.6647, 0.1661, 0.5364], ["Ga", 0.8325, 0.4993, 0.5371], ["Ga", 0.9995, 0.8323, 0.538], ["Ga", 0.9981, 0.3332, 0.5349], ["N", 0.0, 0.5, 0.5232], ["N", 0.1667, 0.8333, 0.5232], ["N", 0.0, 0.0, 0.5232], ["N", 0.1667, 0.3333, 0.5232], ["N", 0.3333, 0.6667, 0.5232], ["N", 0.3333, 0.1667, 0.5232], ["N", 0.5, 0.5, 0.5232], ["N", 0.6667, 0.8333, 0.5232], ["N", 0.5, 0.0, 0.5232], ["N", 0.6667, 0.3333, 0.5232], ["N", 0.8333, 0.6667, 0.5232], ["N", 0.8333, 0.1667, 0.5232], ["Ga", 0.0, 0.5, 0.482], ["Ga", 0.1667, 0.8333, 0.482], ["Ga", 0.0, 0.0, 0.482], ["Ga", 0.1667, 0.3333, 0.482], ["Ga", 0.3333, 0.6667, 0.482], ["Ga", 0.3333, 0.1667, 0.482], ["Ga", 0.5, 0.5, 0.482], ["Ga", 0.6667, 0.8333, 0.482], ["Ga", 0.5, 0.0, 0.482], ["Ga", 0.6667, 0.3333, 0.482], ["Ga", 0.8333, 0.6667, 0.482], ["Ga", 0.8333, 0.1667, 0.482], ["N", 0.1667, 0.6667, 0.4685], ["N", 0.3333, 1.0, 0.4685], ["N", 0.1667, 0.1667, 0.4685], ["N", 0.3333, 0.5, 0.4685], ["N", 0.5, 0.8333, 0.4685], ["N", 0.5, 0.3333, 0.4685], ["N", 0.6667, 0.6667, 0.4685], ["N", 0.8333, 1.0, 0.4685], ["N", 0.6667, 0.1667, 0.4685], ["N", 0.8333, 0.5, 0.4685], ["N", 0.0, 0.8333, 0.4685], ["N", 1.0, 0.3333, 0.4685], ["Ga", 0.1667, 0.6667, 0.4272], ["Ga", 0.3333, 1.0, 0.4272], ["Ga", 0.1667, 0.1667, 0.4272], ["Ga", 0.3333, 0.5, 0.4272], ["Ga", 0.5, 0.8333, 0.4272], ["Ga", 0.5, 0.3333, 0.4272], ["Ga", 0.6667, 0.6667, 0.4272], ["Ga", 0.8333, 1.0, 0.4272], ["Ga", 0.6667, 0.1667, 0.4272], ["Ga", 0.8333, 0.5, 0.4272], ["Ga", 0.0, 0.8333, 0.4272], ["Ga", 1.0, 0.3333, 0.4272], ["N", 0.0, 0.5, 0.4137], ["N", 0.1667, 0.8333, 0.4137], ["N", 0.0, 0.0, 0.4137], ["N", 0.1667, 0.3333, 0.4137], ["N", 0.3333, 0.6667, 0.4137], ["N", 0.3333, 0.1667, 0.4137], ["N", 0.5, 0.5, 0.4137], ["N", 0.6667, 0.8333, 0.4137], ["N", 0.5, 0.0, 0.4137], ["N", 0.6667, 0.3333, 0.4137], ["N", 0.8333, 0.6667, 0.4137], ["N", 0.8333, 0.1667, 0.4137], ["Ga", 0.0, 0.5, 0.3725], ["Ga", 0.1667, 0.8333, 0.3725], ["Ga", 0.0, 0.0, 0.3725], ["Ga", 0.1667, 0.3333, 0.3725], ["Ga", 0.3333, 0.6667, 0.3725], ["Ga", 0.3333, 0.1667, 0.3725], ["Ga", 0.5, 0.5, 0.3725], ["Ga", 0.6667, 0.8333, 0.3725], ["Ga", 0.5, 0.0, 0.3725], ["Ga", 0.6667, 0.3333, 0.3725], ["Ga", 0.8333, 0.6667, 0.3725], ["Ga", 0.8333, 0.1667, 0.3725], ["N", 0.1667, 0.6667, 0.359], ["N", 0.3333, 1.0, 0.359], ["N", 0.1667, 0.1667, 0.359], ["N", 0.3333, 0.5, 0.359], ["N", 0.5, 0.8333, 0.359], ["N", 0.5, 0.3333, 0.359], ["N", 0.6667, 0.6667, 0.359], ["N", 0.8333, 1.0, 0.359], ["N", 0.6667, 0.1667, 0.359], ["N", 0.8333, 0.5, 0.359], ["N", 0.0, 0.8333, 0.359], ["N", 1.0, 0.3333, 0.359], ["H", 0.3333, 1.0, 0.3375], ["H", 0.1667, 0.1667, 0.3375], ["H", 0.3333, 0.5, 0.3375], ["H", 0.5, 0.8333, 0.3375], ["H", 0.6667, 0.6667, 0.3375], ["H", 0.6667, 0.1667, 0.3375], ["H", 0.8333, 0.5, 0.3375], ["H", 0.0, 0.8333, 0.3375], ["H", 1.0, 0.3333, 0.3375], ["Ga", 0.0005, 0.5012, 0.9954], ["Ga", 0.1642, 0.8306, 0.9983], ["Ga", 0.0079, 0.0006, 0.0013], ["Ga", 0.1696, 0.3399, 0.9988], ["Ga", 0.3378, 0.6767, 0.9978], ["Ga", 0.3432, 0.1662, 0.9995], ["Ga", 0.5021, 0.4994, 0.9997], ["Ga", 0.6716, 0.8328, 0.0083], ["Ga", 0.507, 0.0036, 0.0099], ["Ga", 0.6745, 0.3336, 0.0004], ["Ga", 0.8373, 0.6681, 0.9981], ["Ga", 0.8353, 0.1651, 0.9962], ["N", 0.1681, 0.6662, 0.012], ["N", 0.3346, 0.9958, 0.0138], ["N", 0.1764, 0.1727, 0.0128], ["N", 0.3371, 0.508, 0.0124], ["N", 0.5049, 0.8344, 0.0155], ["N", 0.5048, 0.3338, 0.0138], ["N", 0.6698, 0.6655, 0.0139], ["N", 0.8379, 0.0016, 0.0136], ["N", 0.6757, 0.1662, 0.0151], ["N", 0.8388, 0.5033, 0.013], ["N", 0.0035, 0.8329, 0.0141], ["N", 0.9983, 0.3333, 0.0116], ["Ga", 0.1658, 0.6656, 0.0534], ["Ga", 0.3301, 0.9992, 0.0556], ["Ga", 0.1686, 0.1687, 0.0542], ["Ga", 0.3335, 0.5009, 0.0538], ["Ga", 0.4985, 0.8307, 0.057], ["Ga", 0.5006, 0.3332, 0.0545], ["Ga", 0.6675, 0.6638, 0.0555], ["Ga", 0.8362, 0.0033, 0.0553], ["Ga", 0.6711, 0.1698, 0.056], ["Ga", 0.8355, 0.5012, 0.0538], ["Ga", 0.0001, 0.8324, 0.0546], ["Ga", 0.9999, 0.3345, 0.0532], ["N", 0.0, 0.5, 0.0682], ["N", 0.1667, 0.8333, 0.0682], ["N", 0.0, 0.0, 0.0682], ["N", 0.1667, 0.3333, 0.0682], ["N", 0.3333, 0.6667, 0.0682], ["N", 0.3333, 0.1667, 0.0682], ["N", 0.5, 0.5, 0.0682], ["N", 0.6667, 0.8333, 0.0682], ["N", 0.5, 0.0, 0.0682], ["N", 0.6667, 0.3333, 0.0682], ["N", 0.8333, 0.6667, 0.0682], ["N", 0.8333, 0.1667, 0.0682], ["Ga", 0.0, 0.5, 0.1095], ["Ga", 0.1667, 0.8333, 0.1095], ["Ga", 0.0, 0.0, 0.1095], ["Ga", 0.1667, 0.3333, 0.1095], ["Ga", 0.3333, 0.6667, 0.1095], ["Ga", 0.3333, 0.1667, 0.1095], ["Ga", 0.5, 0.5, 0.1095], ["Ga", 0.6667, 0.8333, 0.1095], ["Ga", 0.5, 0.0, 0.1095], ["Ga", 0.6667, 0.3333, 0.1095], ["Ga", 0.8333, 0.6667, 0.1095], ["Ga", 0.8333, 0.1667, 0.1095], ["N", 0.1667, 0.6667, 0.123], ["N", 0.3333, 1.0, 0.123], ["N", 0.1667, 0.1667, 0.123], ["N", 0.3333, 0.5, 0.123], ["N", 0.5, 0.8333, 0.123], ["N", 0.5, 0.3333, 0.123], ["N", 0.6667, 0.6667, 0.123], ["N", 0.8333, 1.0, 0.123], ["N", 0.6667, 0.1667, 0.123], ["N", 0.8333, 0.5, 0.123], ["N", 0.0, 0.8333, 0.123], ["N", 1.0, 0.3333, 0.123], ["Ga", 0.1667, 0.6667, 0.1643], ["Ga", 0.3333, 1.0, 0.1643], ["Ga", 0.1667, 0.1667, 0.1643], ["Ga", 0.3333, 0.5, 0.1643], ["Ga", 0.5, 0.8333, 0.1643], ["Ga", 0.5, 0.3333, 0.1643], ["Ga", 0.6667, 0.6667, 0.1643], ["Ga", 0.8333, 1.0, 0.1643], ["Ga", 0.6667, 0.1667, 0.1643], ["Ga", 0.8333, 0.5, 0.1643], ["Ga", 0.0, 0.8333, 0.1643], ["Ga", 1.0, 0.3333, 0.1643], ["N", 0.0, 0.5, 0.1777], ["N", 0.1667, 0.8333, 0.1777], ["N", 0.0, 0.0, 0.1777], ["N", 0.1667, 0.3333, 0.1777], ["N", 0.3333, 0.6667, 0.1777], ["N", 0.3333, 0.1667, 0.1777], ["N", 0.5, 0.5, 0.1777], ["N", 0.6667, 0.8333, 0.1777], ["N", 0.5, 0.0, 0.1777], ["N", 0.6667, 0.3333, 0.1777], ["N", 0.8333, 0.6667, 0.1777], ["N", 0.8333, 0.1667, 0.1777], ["Ga", 0.0, 0.5, 0.219], ["Ga", 0.1667, 0.8333, 0.219], ["Ga", 0.0, 0.0, 0.219], ["Ga", 0.1667, 0.3333, 0.219], ["Ga", 0.3333, 0.6667, 0.219], ["Ga", 0.3333, 0.1667, 0.219], ["Ga", 0.5, 0.5, 0.219], ["Ga", 0.6667, 0.8333, 0.219], ["Ga", 0.5, 0.0, 0.219], ["Ga", 0.6667, 0.3333, 0.219], ["Ga", 0.8333, 0.6667, 0.219], ["Ga", 0.8333, 0.1667, 0.219], ["N", 0.1667, 0.6667, 0.2325], ["N", 0.3333, 1.0, 0.2325], ["N", 0.1667, 0.1667, 0.2325], ["N", 0.3333, 0.5, 0.2325], ["N", 0.5, 0.8333, 0.2325], ["N", 0.5, 0.3333, 0.2325], ["N", 0.6667, 0.6667, 0.2325], ["N", 0.8333, 1.0, 0.2325], ["N", 0.6667, 0.1667, 0.2325], ["N", 0.8333, 0.5, 0.2325], ["N", 0.0, 0.8333, 0.2325], ["N", 1.0, 0.3333, 0.2325], ["H", 0.3333, 1.0, 0.254], ["H", 0.1667, 0.1667, 0.254], ["H", 0.3333, 0.5, 0.254], ["H", 0.5, 0.8333, 0.254], ["H", 0.6667, 0.6667, 0.254], ["H", 0.6667, 0.1667, 0.254], ["H", 0.8333, 0.5, 0.254], ["H", 0.0, 0.8333, 0.254], ["H", 1.0, 0.3333, 0.254], ["Y", 0.1556, 0.6036, 0.6609], ["O", 0.0304, 0.6931, 0.8764], ["O", 0.1761, 0.8383, 0.9595], ["O", 0.3407, 0.8423, 0.8409], ["O", 0.0885, 0.6944, 0.7787], ["O", 0.7339, 0.484, 0.9094], ["O", 0.2369, 0.0895, 0.7807], ["Y", 0.847, 0.8644, 0.8067], ["Y", 0.3256, 0.0058, 0.6504], ["Y", 0.7828, 0.9364, 0.7195], ["Y", 0.0733, 0.1524, 0.7584], ["O", 0.9067, 0.3191, 0.8878], ["Y", 0.4853, 0.3437, 0.6586], ["O", 0.0844, 0.5355, 0.8304], ["O", 0.4875, 0.506, 0.6313], ["O", 0.5247, 0.5605, 0.875], ["O", 0.0223, 0.044, 0.6297], ["Y", 0.8252, 0.3533, 0.7143], ["O", 0.2931, 0.5883, 0.75], ["Y", 0.2286, 0.1975, 0.8209], ["Y", 0.5551, 0.3441, 0.9374], ["O", 0.8607, 0.3493, 0.7869], ["O", 0.6809, 0.8359, 0.6334], ["O", 0.8146, 0.7528, 0.8527], ["Y", 0.2805, 0.4541, 0.7102], ["O", 0.847, 0.6848, 0.9605], ["O", 0.6754, 0.4058, 0.688], ["La", 0.3858, 0.1546, 0.7349], ["O", 0.3329, 0.6671, 0.6309], ["O", 0.6765, 0.2949, 0.9642], ["O", 0.0678, 0.8519, 0.8231], ["O", 0.3669, 0.3404, 0.9171], ["O", 0.4957, 0.9932, 0.632], ["O", 0.0071, 0.4647, 0.6287], ["O", 0.5912, 0.8675, 0.691], ["O", 0.8388, 0.5428, 0.7408], ["O", 0.644, 0.7739, 0.9236], ["Y", 0.9956, 0.6892, 0.9327], ["Y", 0.4049, 0.8036, 0.7283], ["Y", 0.207, 0.6662, 0.8702], ["O", 0.9935, 0.0474, 0.8346], ["O", 0.6106, 0.8967, 0.7482], ["Y", 0.715, 0.3125, 0.8802], ["O", 0.4817, 0.5127, 0.6901], ["La", 0.9009, 0.8438, 0.6553], ["O", 0.7338, 0.4418, 0.8439], ["O", 0.8237, 0.6329, 0.6321], ["O", 0.94, 0.8478, 0.9088], ["O", 0.0064, 0.5106, 0.9563], ["Y", 0.6197, 0.5593, 0.8352], ["Y", 0.6775, 0.0296, 0.6577], ["O", 0.5457, 0.4581, 0.7527], ["Y", 0.3838, 0.9537, 0.9411], ["Y", 0.4303, 0.6094, 0.9343], ["O", 0.4382, 0.3871, 0.8149], ["Y", 0.5573, 0.9132, 0.824], ["O", 0.1619, 0.3211, 0.8466], ["O", 0.3899, 0.7482, 0.9614], ["O", 0.2673, 0.1028, 0.859], ["O", 0.018, 0.0069, 0.9636], ["Y", 0.6732, 0.5577, 0.7148], ["O", 0.5081, 0.5009, 0.9617], ["O", 0.5206, 0.1591, 0.9088], ["La", 0.4248, 0.5287, 0.7806], ["O", 0.0239, 0.1533, 0.9131], ["Y", 0.9986, 0.2142, 0.6542], ["O", 0.2578, 0.8944, 0.736], ["Y", 0.4911, 0.6756, 0.6587], ["O", 0.1599, 0.3309, 0.7871], ["O", 0.8806, 0.0269, 0.6785], ["O", 0.8856, 0.1574, 0.7395], ["Y", 0.9845, 0.3232, 0.9313], ["O", 0.7842, 0.6285, 0.799], ["Y", 0.1941, 0.1839, 0.941], ["O", 0.2603, 0.5424, 0.9006], ["O", 0.2334, 0.2486, 0.7279], ["O", 0.1454, 0.8129, 0.6354], ["O", 0.3276, 0.1761, 0.6299], ["O", 0.1694, 0.3489, 0.96], ["Y", 0.822, 0.4392, 0.6513], ["O", 0.8284, 0.1573, 0.6258], ["Y", 0.8563, 0.9625, 0.9344], ["Y", 0.9411, 0.6249, 0.8314], ["O", 0.483, 0.9868, 0.7899], ["O", 0.7747, 0.0324, 0.8065], ["O", 0.8085, 0.242, 0.6766], ["O", 0.9732, 0.5425, 0.6882], ["O", 0.8414, 0.772, 0.7062], ["Y", 0.7126, 0.4287, 0.7768], ["O", 0.6275, 0.316, 0.6295], ["O", 0.3914, 0.1396, 0.6865], ["O", 0.5802, 0.7209, 0.8119], ["O", 0.1548, 0.4007, 0.674], ["O", 0.3244, 0.6668, 0.6918], ["Y", 0.2507, 0.9001, 0.7961], ["O", 0.8358, 0.1377, 0.9581], ["O", 0.3593, 0.1436, 0.961], ["O", 0.6358, 0.2399, 0.7453], ["La", 0.9339, 0.2256, 0.8417], ["Y", 0.0097, 0.7654, 0.7427], ["Y", 0.7293, 0.6713, 0.8967], ["O", 0.6237, 0.0982, 0.8546], ["Y", 0.0842, 0.4915, 0.7856], ["O", 0.9367, 0.9129, 0.7602], ["Y", 0.0397, 0.9187, 0.8657], ["Y", 0.3108, 0.398, 0.8794], ["O", 0.3052, 0.8587, 0.9023], ["Y", 0.7051, 0.1069, 0.7694], ["Y", 0.4102, 0.029, 0.8714]]}, "structure_after_r2scan": {"lattice_angstrom": [[9.567, 5.524, 0.0], [-9.567, 5.524, 0.0], [0.0, 0.0, 47.436]], "sites_fractional": [["Ga", 0.9997, 0.4955, 0.5915], ["Ga", 0.1583, 0.8241, 0.5951], ["Ga", 0.9981, 0.0028, 0.5932], ["Ga", 0.1671, 0.3338, 0.5834], ["Ga", 0.3321, 0.6681, 0.5926], ["Ga", 0.3324, 0.1694, 0.5914], ["Ga", 0.5004, 0.5005, 0.5931], ["Ga", 0.6667, 0.8324, 0.5913], ["Ga", 0.495, 0.9973, 0.5928], ["Ga", 0.6581, 0.3276, 0.5922], ["Ga", 0.8296, 0.6605, 0.5945], ["Ga", 0.8291, 0.1612, 0.5896], ["N", 0.1644, 0.6649, 0.5785], ["N", 0.3262, 0.9958, 0.5798], ["N", 0.1649, 0.1652, 0.5773], ["N", 0.3343, 0.5022, 0.5779], ["N", 0.4986, 0.8334, 0.5783], ["N", 0.4968, 0.3343, 0.5776], ["N", 0.6667, 0.6644, 0.5786], ["N", 0.8327, 0.9968, 0.5769], ["N", 0.6611, 0.1632, 0.578], ["N", 0.8306, 0.4951, 0.579], ["N", 0.9967, 0.8318, 0.5803], ["N", 0.9978, 0.3296, 0.5768], ["Ga", 0.1666, 0.6674, 0.5374], ["Ga", 0.332, 0.9983, 0.5379], ["Ga", 0.1662, 0.1641, 0.536], ["Ga", 0.3362, 0.5029, 0.5363], ["Ga", 0.5004, 0.8341, 0.5373], ["Ga", 0.5, 0.334, 0.537], ["Ga", 0.6676, 0.6665, 0.5376], ["Ga", 0.8334, 0.9989, 0.5366], ["Ga", 0.6649, 0.1661, 0.5371], ["Ga", 0.8324, 0.4998, 0.5377], ["Ga", 0.9994, 0.8325, 0.5384], ["Ga", 0.998, 0.3332, 0.5356], ["N", 0.0, 0.5, 0.5232], ["N", 0.1667, 0.8333, 0.5232], ["N", 0.0, 0.0, 0.5232], ["N", 0.1667, 0.3333, 0.5232], ["N", 0.3333, 0.6667, 0.5232], ["N", 0.3333, 0.1667, 0.5232], ["N", 0.5, 0.5, 0.5232], ["N", 0.6667, 0.8333, 0.5232], ["N", 0.5, 0.0, 0.5232], ["N", 0.6667, 0.3333, 0.5232], ["N", 0.8333, 0.6667, 0.5232], ["N", 0.8333, 0.1667, 0.5232], ["Ga", 0.0, 0.5, 0.482], ["Ga", 0.1667, 0.8333, 0.482], ["Ga", 0.0, 0.0, 0.482], ["Ga", 0.1667, 0.3333, 0.482], ["Ga", 0.3333, 0.6667, 0.482], ["Ga", 0.3333, 0.1667, 0.482], ["Ga", 0.5, 0.5, 0.482], ["Ga", 0.6667, 0.8333, 0.482], ["Ga", 0.5, 0.0, 0.482], ["Ga", 0.6667, 0.3333, 0.482], ["Ga", 0.8333, 0.6667, 0.482], ["Ga", 0.8333, 0.1667, 0.482], ["N", 0.1667, 0.6667, 0.4685], ["N", 0.3333, 1.0, 0.4685], ["N", 0.1667, 0.1667, 0.4685], ["N", 0.3333, 0.5, 0.4685], ["N", 0.5, 0.8333, 0.4685], ["N", 0.5, 0.3333, 0.4685], ["N", 0.6667, 0.6667, 0.4685], ["N", 0.8333, 1.0, 0.4685], ["N", 0.6667, 0.1667, 0.4685], ["N", 0.8333, 0.5, 0.4685], ["N", 0.0, 0.8333, 0.4685], ["N", 1.0, 0.3333, 0.4685], ["Ga", 0.1667, 0.6667, 0.4272], ["Ga", 0.3333, 1.0, 0.4272], ["Ga", 0.1667, 0.1667, 0.4272], ["Ga", 0.3333, 0.5, 0.4272], ["Ga", 0.5, 0.8333, 0.4272], ["Ga", 0.5, 0.3333, 0.4272], ["Ga", 0.6667, 0.6667, 0.4272], ["Ga", 0.8333, 1.0, 0.4272], ["Ga", 0.6667, 0.1667, 0.4272], ["Ga", 0.8333, 0.5, 0.4272], ["Ga", 0.0, 0.8333, 0.4272], ["Ga", 1.0, 0.3333, 0.4272], ["N", 0.0, 0.5, 0.4137], ["N", 0.1667, 0.8333, 0.4137], ["N", 0.0, 0.0, 0.4137], ["N", 0.1667, 0.3333, 0.4137], ["N", 0.3333, 0.6667, 0.4137], ["N", 0.3333, 0.1667, 0.4137], ["N", 0.5, 0.5, 0.4137], ["N", 0.6667, 0.8333, 0.4137], ["N", 0.5, 0.0, 0.4137], ["N", 0.6667, 0.3333, 0.4137], ["N", 0.8333, 0.6667, 0.4137], ["N", 0.8333, 0.1667, 0.4137], ["Ga", 0.0, 0.5, 0.3725], ["Ga", 0.1667, 0.8333, 0.3725], ["Ga", 0.0, 0.0, 0.3725], ["Ga", 0.1667, 0.3333, 0.3725], ["Ga", 0.3333, 0.6667, 0.3725], ["Ga", 0.3333, 0.1667, 0.3725], ["Ga", 0.5, 0.5, 0.3725], ["Ga", 0.6667, 0.8333, 0.3725], ["Ga", 0.5, 0.0, 0.3725], ["Ga", 0.6667, 0.3333, 0.3725], ["Ga", 0.8333, 0.6667, 0.3725], ["Ga", 0.8333, 0.1667, 0.3725], ["N", 0.1667, 0.6667, 0.359], ["N", 0.3333, 1.0, 0.359], ["N", 0.1667, 0.1667, 0.359], ["N", 0.3333, 0.5, 0.359], ["N", 0.5, 0.8333, 0.359], ["N", 0.5, 0.3333, 0.359], ["N", 0.6667, 0.6667, 0.359], ["N", 0.8333, 1.0, 0.359], ["N", 0.6667, 0.1667, 0.359], ["N", 0.8333, 0.5, 0.359], ["N", 0.0, 0.8333, 0.359], ["N", 1.0, 0.3333, 0.359], ["H", 0.3333, 1.0, 0.3375], ["H", 0.1667, 0.1667, 0.3375], ["H", 0.3333, 0.5, 0.3375], ["H", 0.5, 0.8333, 0.3375], ["H", 0.6667, 0.6667, 0.3375], ["H", 0.6667, 0.1667, 0.3375], ["H", 0.8333, 0.5, 0.3375], ["H", 0.0, 0.8333, 0.3375], ["H", 1.0, 0.3333, 0.3375], ["Ga", 0.9972, 0.503, 0.9949], ["Ga", 0.1622, 0.8318, 0.9988], ["Ga", 0.0071, 0.0026, 0.0008], ["Ga", 0.165, 0.3412, 0.9979], ["Ga", 0.3352, 0.6779, 0.9974], ["Ga", 0.3374, 0.1689, 0.9982], ["Ga", 0.4981, 0.4996, 0.999], ["Ga", 0.6685, 0.8329, 0.008], ["Ga", 0.5049, 0.0047, 0.0089], ["Ga", 0.6705, 0.3347, 0.9988], ["Ga", 0.8346, 0.6695, 0.9978], ["Ga", 0.8309, 0.1635, 0.9977], ["N", 0.1653, 0.6667, 0.0119], ["N", 0.3333, 0.9993, 0.0131], ["N", 0.1733, 0.1753, 0.0127], ["N", 0.3334, 0.5084, 0.0121], ["N", 0.5023, 0.8354, 0.0152], ["N", 0.5014, 0.3341, 0.0131], ["N", 0.6664, 0.6652, 0.0137], ["N", 0.8362, 0.001, 0.0139], ["N", 0.672, 0.169, 0.0148], ["N", 0.8351, 0.5037, 0.0124], ["N", 0.0011, 0.8344, 0.014], ["N", 0.995, 0.3346, 0.0116], ["Ga", 0.1652, 0.6654, 0.0533], ["Ga", 0.3302, 0.9999, 0.0552], ["Ga", 0.1685, 0.1693, 0.0539], ["Ga", 0.3328, 0.5008, 0.0535], ["Ga", 0.4982, 0.8312, 0.0567], ["Ga", 0.5002, 0.3332, 0.054], ["Ga", 0.6671, 0.6635, 0.0552], ["Ga", 0.8361, 0.0027, 0.0554], ["Ga", 0.6704, 0.1701, 0.0557], ["Ga", 0.8348, 0.5009, 0.0534], ["Ga", 0.9996, 0.8327, 0.0545], ["Ga", 0.9998, 0.3349, 0.0531], ["N", 0.0, 0.5, 0.0682], ["N", 0.1667, 0.8333, 0.0682], ["N", 0.0, 0.0, 0.0682], ["N", 0.1667, 0.3333, 0.0682], ["N", 0.3333, 0.6667, 0.0682], ["N", 0.3333, 0.1667, 0.0682], ["N", 0.5, 0.5, 0.0682], ["N", 0.6667, 0.8333, 0.0682], ["N", 0.5, 0.0, 0.0682], ["N", 0.6667, 0.3333, 0.0682], ["N", 0.8333, 0.6667, 0.0682], ["N", 0.8333, 0.1667, 0.0682], ["Ga", 0.0, 0.5, 0.1095], ["Ga", 0.1667, 0.8333, 0.1095], ["Ga", 0.0, 0.0, 0.1095], ["Ga", 0.1667, 0.3333, 0.1095], ["Ga", 0.3333, 0.6667, 0.1095], ["Ga", 0.3333, 0.1667, 0.1095], ["Ga", 0.5, 0.5, 0.1095], ["Ga", 0.6667, 0.8333, 0.1095], ["Ga", 0.5, 0.0, 0.1095], ["Ga", 0.6667, 0.3333, 0.1095], ["Ga", 0.8333, 0.6667, 0.1095], ["Ga", 0.8333, 0.1667, 0.1095], ["N", 0.1667, 0.6667, 0.123], ["N", 0.3333, 1.0, 0.123], ["N", 0.1667, 0.1667, 0.123], ["N", 0.3333, 0.5, 0.123], ["N", 0.5, 0.8333, 0.123], ["N", 0.5, 0.3333, 0.123], ["N", 0.6667, 0.6667, 0.123], ["N", 0.8333, 1.0, 0.123], ["N", 0.6667, 0.1667, 0.123], ["N", 0.8333, 0.5, 0.123], ["N", 0.0, 0.8333, 0.123], ["N", 1.0, 0.3333, 0.123], ["Ga", 0.1667, 0.6667, 0.1643], ["Ga", 0.3333, 1.0, 0.1643], ["Ga", 0.1667, 0.1667, 0.1643], ["Ga", 0.3333, 0.5, 0.1643], ["Ga", 0.5, 0.8333, 0.1643], ["Ga", 0.5, 0.3333, 0.1643], ["Ga", 0.6667, 0.6667, 0.1643], ["Ga", 0.8333, 1.0, 0.1643], ["Ga", 0.6667, 0.1667, 0.1643], ["Ga", 0.8333, 0.5, 0.1643], ["Ga", 0.0, 0.8333, 0.1643], ["Ga", 1.0, 0.3333, 0.1643], ["N", 0.0, 0.5, 0.1777], ["N", 0.1667, 0.8333, 0.1777], ["N", 0.0, 0.0, 0.1777], ["N", 0.1667, 0.3333, 0.1777], ["N", 0.3333, 0.6667, 0.1777], ["N", 0.3333, 0.1667, 0.1777], ["N", 0.5, 0.5, 0.1777], ["N", 0.6667, 0.8333, 0.1777], ["N", 0.5, 0.0, 0.1777], ["N", 0.6667, 0.3333, 0.1777], ["N", 0.8333, 0.6667, 0.1777], ["N", 0.8333, 0.1667, 0.1777], ["Ga", 0.0, 0.5, 0.219], ["Ga", 0.1667, 0.8333, 0.219], ["Ga", 0.0, 0.0, 0.219], ["Ga", 0.1667, 0.3333, 0.219], ["Ga", 0.3333, 0.6667, 0.219], ["Ga", 0.3333, 0.1667, 0.219], ["Ga", 0.5, 0.5, 0.219], ["Ga", 0.6667, 0.8333, 0.219], ["Ga", 0.5, 0.0, 0.219], ["Ga", 0.6667, 0.3333, 0.219], ["Ga", 0.8333, 0.6667, 0.219], ["Ga", 0.8333, 0.1667, 0.219], ["N", 0.1667, 0.6667, 0.2325], ["N", 0.3333, 1.0, 0.2325], ["N", 0.1667, 0.1667, 0.2325], ["N", 0.3333, 0.5, 0.2325], ["N", 0.5, 0.8333, 0.2325], ["N", 0.5, 0.3333, 0.2325], ["N", 0.6667, 0.6667, 0.2325], ["N", 0.8333, 1.0, 0.2325], ["N", 0.6667, 0.1667, 0.2325], ["N", 0.8333, 0.5, 0.2325], ["N", 0.0, 0.8333, 0.2325], ["N", 1.0, 0.3333, 0.2325], ["H", 0.3333, 1.0, 0.254], ["H", 0.1667, 0.1667, 0.254], ["H", 0.3333, 0.5, 0.254], ["H", 0.5, 0.8333, 0.254], ["H", 0.6667, 0.6667, 0.254], ["H", 0.6667, 0.1667, 0.254], ["H", 0.8333, 0.5, 0.254], ["H", 0.0, 0.8333, 0.254], ["H", 1.0, 0.3333, 0.254], ["Y", 0.1611, 0.6158, 0.6609], ["O", 0.0116, 0.7005, 0.8752], ["O", 0.168, 0.8405, 0.9602], ["O", 0.3164, 0.8391, 0.8407], ["O", 0.0688, 0.6888, 0.7853], ["O", 0.6936, 0.4712, 0.9043], ["O", 0.24, 0.1197, 0.7822], ["Y", 0.8249, 0.8754, 0.8071], ["Y", 0.3105, 0.0075, 0.652], ["Y", 0.7835, 0.9416, 0.7207], ["Y", 0.0576, 0.1647, 0.7576], ["O", 0.8642, 0.314, 0.8883], ["Y", 0.4849, 0.3443, 0.6597], ["O", 0.0583, 0.5293, 0.8326], ["O", 0.4933, 0.5068, 0.6314], ["O", 0.5243, 0.5853, 0.8716], ["O", 0.0076, 0.0338, 0.6314], ["Y", 0.82, 0.3443, 0.7157], ["O", 0.2694, 0.582, 0.7546], ["Y", 0.1855, 0.1798, 0.8241], ["Y", 0.5338, 0.3397, 0.9356], ["O", 0.8474, 0.336, 0.7895], ["O", 0.6698, 0.8376, 0.6299], ["O", 0.8013, 0.7471, 0.8505], ["Y", 0.2808, 0.4795, 0.7098], ["O", 0.8421, 0.6926, 0.9602], ["O", 0.6738, 0.4065, 0.6889], ["La", 0.3798, 0.1698, 0.7376], ["O", 0.335, 0.6679, 0.6308], ["O", 0.6646, 0.298, 0.9622], ["O", 0.0585, 0.8798, 0.8217], ["O", 0.353, 0.3554, 0.9147], ["O", 0.4839, 0.9981, 0.6324], ["O", 0.0056, 0.473, 0.6294], ["O", 0.6557, 0.8554, 0.6822], ["O", 0.8308, 0.5275, 0.7428], ["O", 0.629, 0.7684, 0.9237], ["Y", 0.9955, 0.7031, 0.9326], ["Y", 0.3678, 0.8044, 0.7391], ["Y", 0.1839, 0.6625, 0.8697], ["O", 0.9587, 0.0442, 0.8378], ["O", 0.593, 0.9244, 0.7387], ["Y", 0.6835, 0.3135, 0.8743], ["O", 0.4777, 0.5118, 0.6916], ["La", 0.8633, 0.8464, 0.6592], ["O", 0.7166, 0.446, 0.8339], ["O", 0.8308, 0.6447, 0.6335], ["O", 0.9242, 0.8481, 0.9094], ["O", 0.9918, 0.5118, 0.9558], ["Y", 0.6033, 0.5714, 0.8316], ["Y", 0.665, 0.0288, 0.6557], ["O", 0.5354, 0.4367, 0.7572], ["Y", 0.3714, 0.9579, 0.9404], ["Y", 0.4123, 0.6033, 0.9329], ["O", 0.3898, 0.3903, 0.8249], ["Y", 0.5285, 0.8996, 0.8228], ["O", 0.1265, 0.3097, 0.8508], ["O", 0.3815, 0.7487, 0.961], ["O", 0.2387, 0.1001, 0.8626], ["O", 0.0153, 0.0146, 0.9632], ["Y", 0.6604, 0.5448, 0.7184], ["O", 0.4943, 0.4963, 0.9611], ["O", 0.496, 0.1528, 0.9076], ["La", 0.367, 0.463, 0.7792], ["O", 0.9857, 0.1467, 0.9149], ["Y", 0.9974, 0.2177, 0.6585], ["O", 0.227, 0.8978, 0.7454], ["Y", 0.4918, 0.6718, 0.6581], ["O", 0.1203, 0.3124, 0.7916], ["O", 0.9428, 0.0511, 0.6878], ["O", 0.877, 0.1781, 0.74], ["Y", 0.9363, 0.3075, 0.9317], ["O", 0.7985, 0.6577, 0.792], ["Y", 0.1749, 0.1922, 0.9375], ["O", 0.2649, 0.5584, 0.8968], ["O", 0.2497, 0.3007, 0.7361], ["O", 0.1555, 0.8076, 0.6349], ["O", 0.329, 0.1798, 0.6299], ["O", 0.1516, 0.3503, 0.9593], ["Y", 0.8258, 0.4527, 0.653], ["O", 0.8301, 0.1542, 0.6273], ["Y", 0.837, 0.9529, 0.9366], ["Y", 0.9359, 0.6455, 0.8288], ["O", 0.4509, 0.9453, 0.7852], ["O", 0.7443, 0.0297, 0.8071], ["O", 0.8016, 0.2221, 0.6787], ["O", 0.9761, 0.5206, 0.6891], ["O", 0.8255, 0.7596, 0.7144], ["Y", 0.7092, 0.4222, 0.7807], ["O", 0.6336, 0.3211, 0.6305], ["O", 0.3771, 0.1443, 0.6884], ["O", 0.5712, 0.7271, 0.8094], ["O", 0.1725, 0.4152, 0.6717], ["O", 0.3335, 0.697, 0.6952], ["Y", 0.235, 0.9103, 0.7943], ["O", 0.8086, 0.1243, 0.96], ["O", 0.3418, 0.148, 0.9593], ["O", 0.619, 0.2376, 0.7484], ["La", 0.9084, 0.2301, 0.841], ["Y", 0.9571, 0.7533, 0.7528], ["Y", 0.7147, 0.6717, 0.8952], ["O", 0.587, 0.102, 0.8512], ["Y", 0.0666, 0.4896, 0.7881], ["O", 0.9165, 0.9368, 0.7627], ["Y", 0.0169, 0.9187, 0.8668], ["Y", 0.3138, 0.4128, 0.8741], ["O", 0.2761, 0.8556, 0.9032], ["Y", 0.6888, 0.104, 0.7687], ["Y", 0.3805, 0.0221, 0.871]]}, "definitions": "The barrier for holes is the channel's valence edge less the insulator's, and that for electrons is the insulator's conduction edge less the channel's. By our own rule, the glass's valence edge passes over one filled level for every 20 anions, which in oxides usually puts it 0.2 to 0.7 eV under the highest, and with nitrogen can put it further. Its conduction edge passes over up to as many empty levels that are spread over fewer than ten atoms.", "run_times": ["r²SCAN and HSE06 on the channel's crystal (4 atoms): 11 s on 16 vCPUs (Intel Xeon).", "melt, quench and vibrations of the glass with PET-MAD, 6 runs (100 atoms): 885 to 1,551 s each on 4 vCPUs (AMD EPYC, Intel Xeon).", "r²SCAN relaxation of the glass in the DFT code, 6 runs (100 atoms): 104 to 495 s each on 16 vCPUs (AMD EPYC, Intel Xeon).", "levels of the glass in the DFT code, once with HSE06 and twice with dielectric-dependent PBE0, 6 runs (100 atoms): 211 to 516 s each on 16 vCPUs (AMD EPYC, Intel Xeon).", "melt and quench of the insulator on the channel with PET-MAD, 10 runs (277 atoms): 616 to 2,309 s each on 16 vCPUs (AMD EPYC, Intel Xeon).", "r²SCAN relaxation of the stack in the DFT code, 10 runs (367 atoms): 325 to 949 s each on 16 vCPUs (AMD EPYC, Intel Xeon)."]}